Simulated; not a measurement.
{"formula": "Ti2Te3", "space_group": "R-3", "property": "surface energy and work function", "of": {"face": "(0 0 0 1)", "termination": "half a plane of Ti, with 3 Te at 1.51 Å, Ti at 3.02 Å and Ti at 3.14 Å beneath it as cut"}, "method": {"name": "r²SCAN+rVV10 on a slab", "program": "dft"}, "notes": ["The cut leaves half of one plane on each side, and a face that ends in a whole plane can have very different values.", "The cut breaks 7.5 Ti–Te (2.77 Å) and 2.5 Ti–Ti (3.02 Å) bonds per nm², for the two new faces together.", "The slab is bare and stoichiometric. A learned potential (PET-OMat) chose its cut and starting positions, from which r²SCAN+rVV10 relaxed it.", "The values leave out spin–orbit coupling.", "The remaining notes are on the crystal's structure and ground state.", "r²SCAN+rVV10 can give a metal moments that are too large, or that the real one lacks, and can choose the wrong order."], "caution": "Some of these results are doubtful; see the notes after them.", "values": {"surface_energy_J_per_m2": null, "work_function_eV": null}, "structure": {"cell": {"a": 6.793, "c": 18.864}, "sites": [["Ti", "3a", 0, 0, 0], ["Ti", "3b", 0, 0, 0.5], ["Ti", "6c", 0, 0, 0.1602], ["Te", "18f", 0.0033, 0.3446, 0.9202]], "relaxed_in": "r²SCAN+rVV10", "starting_structure": "a calculated one from the Materials Project", "slab": {"atoms": 40, "thickness_A": 12.6, "surface_cell": {"a": 6.79, "b": 11.77, "gamma": 90.0}}}, "ground_state": {"method": "r²SCAN+rVV10", "program": "dft", "energy_above_hull_meV_per_atom": 4, "magnetic_order": "ferromagnetic", "kind_of_order_is_decided_in_this_method": false}, "notes_on_the_results": {"notes": ["The slab, or the cell that it's set against, may not have kept the crystal's state of spins and orbitals. So its figures are unreliable, and none is given as a value.", "The remaining notes are on the crystal's structure and ground state.", "The magnetic order is undecided, since the lowest states are too close to rank with confidence."], "on_the_method": {"known_error": "None applies, since it gives no value."}}, "run_times": {"this_property": ["The learned potential PET-OMat, first guess at the structure, which DFT may not use (10 atoms): 14 s on 4 vCPUs (AMD EPYC).", "The learned potential PET-OMat, screening and relaxations of candidate slabs, 4 runs (at most 96 atoms): from 48 s (1 face) to 9.6 min (14 faces) on 16 vCPUs (AMD EPYC), summing to 12 min.", "r²SCAN+rVV10 relaxation in a fixed cell, 4 runs (spin-polarised, cell with vacuum): from 54 s (20 atoms, 36 k-points, 6 steps) to 15 min (50 atoms, 16 k-points, 12 steps) on 16 vCPUs (AMD EPYC), summing to 29 min.", "r²SCAN+rVV10 single point, 8 runs (spin-polarised): from 37 s (20 atoms, 64 k-points, cell with vacuum) to 6.2 min (50 atoms, 30 k-points, cell with vacuum) on 16 vCPUs (AMD EPYC), summing to 25 min.", "Together these used 18 vCPU-hours.", "These runs were for 4 cuts of its faces together."]}}